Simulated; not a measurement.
{"formula": "Y2ZnS4", "space_group": "Fd-3m", "property": "Seebeck coefficient against doping and temperature", "of": {"carriers": "holes"}, "method": {"name": "Boltzmann equation at a constant relaxation time, on HSE06's bands with spin–orbit coupling, as our own script fitted them to its levels and r²SCAN's", "program": "The DFT code and BoltzTraP2 26.3.1", "known_error": "In our only tests with gaps over 1 eV in r²SCAN, on three oxides and TiCoSb, whose gaps reach 2.2 eV, it fell short of all 14 measured coefficients, typically by a third."}, "notes": ["BoltzTraP2 interpolated the bands from 38 k-points that symmetry leaves distinct, and misses further points near the edges by about 1 meV.", "Each mass is that of one parabolic band with as many holes and the same conductivity or Seebeck coefficient.", "While one sign of carrier conducts, the coefficient depends on how the relaxation time changes with energy, and not on its length. The second set of values has scattering in proportion to the density of states, which in doped crystals missed measurements by more, nearly always falling short, and sometimes had the wrong sign.", "Doping only moves the Fermi level in the static crystal's bands, which is crude at 10²¹ per cm³. Phonon drag and polarons are left out, and whether the crystal can be so doped or so heated isn't calculated.", "The remaining notes are on the crystal's structure and ground state.", "A real form can lie above another if it is made at high pressure or temperature. DFT can also misrank two forms, as r²SCAN puts rutile above anatase, and hcp Co above bcc."], "caution": "Some of these results are doubtful; see the notes after them.", "structure": {"origin_choice": 2, "cell": {"a": 10.974}, "sites": [["Y", "16c", 0, 0, 0], ["Zn", "8b", 0.375, 0.375, 0.375], ["S", "32e", 0.2489, 0.2489, 0.2489]], "relaxed_in": "r²SCAN", "starting_structure": "a calculated one from the Materials Project"}, "values": {"net_doping_per_cm3": [1e+18, 1e+19, 1e+20, 1e+21], "seebeck_coefficient_microvolt_per_K": {"300 K": [549, 353, 174, 65], "600 K": [663, 465, 274, 116], "900 K": [724, 526, 331, 152]}, "seebeck_coefficient_with_scattering_by_density_of_states_microvolt_per_K": {"300 K": [482, 287, 115, 34], "600 K": [586, 389, 201, 64], "900 K": [648, 451, 258, 94]}, "conductivity_over_relaxation_time_1e18_per_ohm_m_s": {"300 K": [0.027, 0.27, 2.6, 24], "600 K": [0.025, 0.25, 2.5, 23], "900 K": [0.023, 0.23, 2.3, 22]}, "undoped_seebeck_coefficient_microvolt_per_K": {"900 K": -527}, "undoped_seebeck_coefficient_with_scattering_by_density_of_states_microvolt_per_K": {"900 K": -898}, "undoped_conductivity_over_relaxation_time_1e18_per_ohm_m_s": {"900 K": 0.00029}, "undoped_carriers_of_each_sign_per_cm3": {"900 K": 2600000000000000.0}, "fermi_level_below_the_valence_band_top_eV": {"300 K": [-0.1, -0.04, 0.04, 0.19], "600 K": [-0.26, -0.14, -0.01, 0.18], "900 K": [-0.45, -0.27, -0.08, 0.15]}, "conductivity_mass_in_electron_masses": {"300 K": [1.0, 1.0, 1.1, 1.2], "600 K": [1.1, 1.1, 1.1, 1.2], "900 K": [1.2, 1.2, 1.2, 1.3]}, "seebeck_mass_in_electron_masses": {"300 K": [1.5, 1.5, 1.6, 2.2], "600 K": [1.9, 1.9, 1.9, 2.2], "900 K": [2.0, 2.0, 2.0, 2.1]}, "highest_power_factor_over_relaxation_time_1e10_W_per_m_K2_s": {"300 K": 10, "600 K": 31, "900 K": 50}, "doping_at_that_power_factor_per_cm3": {"300 K": 7e+20, "600 K": 9e+20, "900 K": 1e+21}, "seebeck_coefficient_at_that_power_factor_microvolt_per_K": {"300 K": 80, "600 K": 125, "900 K": 152}, "with_a_coefficient_of_at_least_100_microvolt_per_K": {"highest_power_factor_over_relaxation_time_1e10_W_per_m_K2_s": {"300 K": 9.9}, "doping_at_that_power_factor_per_cm3": {"300 K": 4e+20}, "seebeck_coefficient_at_that_power_factor_microvolt_per_K": {"300 K": 101}}, "gap_of_these_bands_eV": 1.61}, "ground_state": {"method": "r²SCAN", "program": "dft", "energy_above_hull_meV_per_atom": 59, "magnetic_order": "none"}, "notes_on_the_results": {"notes": ["The bands are r²SCAN's, corrected by a fit to HSE06's own levels at 33 k-points. Near the edges the fit misses a point that is left out of it by about 1 meV, on average.", "The bands have a gap of 1.61 eV, against a gap of 1.06 eV in r²SCAN with spin–orbit coupling.", "Within 0.3 eV of their top, the valence bands have maxima at Γ (one valley, shared by 2 bands) and at Γ (one valley, 0.11 eV lower).", "The undoped values hang on the gap, and the coefficient above all on the assumption that electrons and holes have the same relaxation time. At 900 K they hold only for a perfect crystal, since a real one's defects can outnumber so few carriers. At 900 K the coefficient can be tens of μV/K off, since the sums count no state over 18 kT from the Fermi level. At 300 and 600 K the gap is too wide for the sums to give them.", "The highest power factor is sought among the dopings of 10¹⁷ to 10²¹ per cm³ that give the coefficient the carriers' own sign, and leave the Fermi level within 0.5 eV of the gap. At 900 K it is still rising at one of those limits. At 300 K its coefficient is under 100 μV/K in size, so the carriers' own conduction of heat would leave a poor thermoelectric.", "The remaining notes are on the crystal's structure and ground state.", "Another structure of this formula, one from the Materials Project in space group Pnma, lies 42 meV per atom below the crystal.", "At its size, the gap in r²SCAN is typically 20 to 40% too narrow, by our tests, and can be under half the real one."]}, "run_times": {"this_property": ["r²SCAN+SOC single point with band energies, 3 runs (14 atoms, 3×3×3 k-mesh): from 9 s (bands at 10 k-points) to 26 s (bands at 42 k-points) on 16 vCPUs (AMD EPYC), summing to 44 s.", "r²SCAN+SOC single point with band energies (14 atoms, 3×3×3 k-mesh, bands at 3 k-points): 12 s on 4 vCPUs (AMD EPYC).", "Gaussian-process model of a hybrid's correction to the bands, 3 runs: 1 to 2 s each on 4 vCPUs (Intel Xeon), summing to 4 s.", "HSE06+SOC single point with band energies, 2 runs (14 atoms, 16 k-points, light settings): 87 s (bands at 12 k-points) and 2.3 min (bands at 18 k-points) on 16 vCPUs (AMD EPYC).", "BoltzTraP2, band interpolation and Boltzmann transport (14 atoms, 7 bands, 38 irreducible k-points): 4 s on 4 vCPUs (Intel Xeon).", "BoltzTraP2, band interpolation and search for valleys (14 atoms, 7 bands, 38 irreducible k-points): 3 s on 4 vCPUs (Intel Xeon).", "Together these used 74 vCPU-minutes."]}}